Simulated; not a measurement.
{"material": "amorphous SiO₂/largely crystalline HfO₂ with an oxide layer of 75% V and 25% Lu", "family": "dipole layers between amorphous silica and largely crystalline hafnia", "design": {"dopant": "Lu", "codopant": "V", "share": 75}, "added_cations_1e14_per_cm2": {"Lu": 1.81, "V": 5.44}, "method": "Learned potentials made this structure. NEP89 quenched the two films, and PET-MAD relaxed them, and then, with every mass set to 25 u, melted the middle of the stack at 5000 K, held it at 3200 K for 4.5 ps, cooled it to 1400 K in 9 ps and then to 100 K, and relaxed it. r²SCAN at 500 eV (PAW, Γ point, dipole correction) then relaxed it for up to 12 steps, towards 0.12 eV/Å. Atoms tagged 0 stayed where the potentials put them, and those tagged 2 moved as one body. The undoped stacks' and crystalline oxides' values were calculated beforehand in the DFT code, with the same PAW files. A threshold shift is the vacuum step of a blank, which is the same stack with a layer of HfO₂, less this stack's.", "check_against_measurements": "This method missed its check: for six elements, differences between mean shifts were 0.32 V off, where 0.25 was allowed and predicting no change gives 0.44. That supports a large change's direction, and not its size. The other quantities are unchecked. No measured shift was compared for Lu. No measured shift was compared for V.", "limits": "There is no silicon channel, gate metal or fixed charge, and the layer was put at the interface by hand. The potentials have no explicit long-range electrostatics. PET-MAD's energies favour large dipoles more than r²SCAN's do, so it probably exaggerates differences between layers. The slab's free faces can set its gap. The melt's height is fixed by an assumed volume for each oxide, which the added thickness mostly repeats.", "note": "This is one small glass. Its step scatters from glass to glass by 0.6 to 1.2 V, depending on the layer, so only the mean of many is a prediction. A state's shares are as the DFT code divides it among the atoms, and another division would give other shares.", "zero_of_the_shifts": "The blank only adds HfO₂ to HfO₂, which should shift nothing, yet its vacuum step lies 0.26 ± 0.05 V from that of the stack with no layer, for an unknown cause. So the zero of these shifts is unsure by about that much, and those from the blank were mostly more negative than the measured ones. This layer's mean shift is negative from the blank and positive from the stack with no layer, so the calculation doesn't show which way it moves a threshold.", "threshold_shift_of_all_cells_V": {"mean": -0.112, "standard_error": 0.066, "cells": 127, "mean_from_the_stack_with_no_layer": 0.15}, "r2SCAN": {"vacuum_step_hafnia_less_silica_eV": -0.9, "slab_gap_eV": 2.105, "highest_filled_state_shares": {"Si": 0.0, "O": 0.95, "Hf": 0.05, "V": 0.0, "Lu": 0.0}, "lowest_empty_state_shares": {"Si": 0.0, "O": 0.24, "Hf": 0.03, "V": 0.73, "Lu": 0.0}, "threshold_shift_V": -0.341, "largest_force_left_eV_per_angstrom": 0.088, "dopants": {"Lu": {"effective_coordination_number": 5.27, "oxygen_bond_angstrom": 2.162, "share_of_its_oxygens_on_Si": 0.45, "share_of_its_oxygens_on_Hf": 0.36}, "V": {"effective_coordination_number": 3.9, "oxygen_bond_angstrom": 1.731, "share_of_its_oxygens_on_Si": 0.24, "share_of_its_oxygens_on_Hf": 0.64}}, "Si_O_Si_bridges": 42, "oxygens_on_one_Si": 12, "O_O_bonds": 0}, "structure_from_the_learned_potentials": {"cell_angstrom": [10.5, 10.5, 30.0], "elements": "Si Si O O O O Si Si O Si Si Si O O Si O O O O O Si Si Si O Si Si O O Si Si O Si O O O O O Si Si O O O O O O O O O O O Si O Si O O O Si O O O Si O O O O O O O O Si Si O O O O O Hf Hf Hf O O O Hf O O O O O Hf O Hf O Hf O O O O Hf O O Hf O Hf Hf Hf O O Hf Hf O Hf O O O O O Hf O O O O O Hf Hf Hf O Hf O Hf O O O O O O Hf O O O O O Hf O Hf V O O O O O O O O V O O Lu O O O Lu V O V O V O V O O", "tags": "11101110100010000010101010011111000100001110011001001010010111100110010111211111121212222121212112221222111211222212111221212112221111222222112111111111111111111111111111", "positions_angstrom": [[4.7, 3.913, 11.873], [8.127, 1.069, 9.295], [1.852, 5.659, 9.684], [2.651, 1.291, 7.338], [4.899, 2.578, 12.802], [6.047, 9.59, 11.903], [0.759, 8.815, 14.79], [8.625, 1.405, 6.229], [6.043, 6.892, 11.995], [2.862, 2.906, 7.269], [1.826, 6.92, 8.622], [10.411, 3.842, 6.179], [1.747, 9.707, 15.764], [6.499, 3.457, 7.502], [7.624, 4.631, 7.546], [4.256, 3.054, 6.348], [7.015, 5.874, 6.722], [8.949, 10.359, 5.806], [3.728, 3.678, 15.635], [7.37, 8.236, 5.681], [0.434, 1.569, 10.582], [3.783, 0.12, 7.376], [2.232, 4.088, 9.934], [3.461, 9.398, 6.345], [6.882, 8.253, 11.743], [7.291, 8.768, 8.887], [8.755, 1.414, 7.872], [3.892, 7.989, 16.251], [9.145, 2.672, 12.609], [7.469, 3.882, 10.354], [7.934, 1.656, 12.814], [3.08, 8.753, 12.868], [2.096, 7.242, 5.476], [6.136, 8.044, 7.997], [7.091, 1.838, 5.743], [1.54, 8.684, 13.368], [9.135, 4.276, 7.092], [0.604, 6.722, 5.963], [6.324, 7.329, 6.533], [3.176, 3.6, 8.727], [10.445, 2.332, 16.361], [2.58, 2.226, 18.074], [7.308, 2.329, 9.874], [7.843, 4.937, 9.11], [9.776, 2.42, 5.597], [7.561, 8.05, 10.288], [1.663, 8.36, 9.401], [1.421, 3.504, 6.762], [3.222, 7.095, 7.798], [8.615, 3.843, 11.525], [3.409, 7.758, 6.32], [8.639, 8.682, 7.928], [5.106, 6.552, 13.276], [4.869, 7.239, 5.812], [3.188, 9.298, 11.362], [10.0, 7.893, 5.698], [8.78, 8.806, 6.279], [1.582, 0.459, 10.228], [7.026, 10.352, 9.135], [4.733, 4.94, 13.161], [10.132, 3.718, 15.472], [3.682, 7.276, 13.021], [0.983, 3.025, 9.994], [5.224, 0.85, 7.152], [3.758, 9.966, 8.837], [9.623, 3.386, 13.991], [3.229, 3.982, 11.222], [0.204, 5.249, 5.342], [0.657, 6.54, 7.58], [2.534, 9.657, 9.924], [5.748, 2.313, 6.63], [9.522, 0.886, 10.108], [4.432, 8.43, 18.954], [5.814, 1.31, 18.69], [7.955, 2.532, 24.652], [9.629, 10.175, 17.14], [7.534, 5.717, 19.249], [4.759, 4.414, 20.349], [0.103, 7.722, 20.484], [0.4, 7.436, 15.51], [6.375, 4.134, 15.169], [2.705, 6.036, 24.646], [0.174, 6.189, 17.031], [10.397, 2.535, 24.595], [8.462, 1.16, 19.105], [7.957, 6.03, 24.647], [2.698, 9.536, 24.65], [10.351, 7.787, 22.638], [9.102, 7.784, 24.225], [8.007, 1.722, 16.754], [6.515, 9.532, 23.125], [1.125, 2.579, 20.916], [9.102, 0.781, 24.227], [6.433, 3.958, 19.291], [7.628, 4.278, 22.835], [6.966, 9.484, 17.435], [6.336, 5.893, 20.992], [3.849, 0.783, 24.225], [5.101, 0.782, 22.64], [7.63, 0.779, 22.839], [5.009, 0.854, 20.43], [5.102, 7.781, 22.638], [3.849, 7.785, 24.222], [3.851, 4.284, 24.227], [8.514, 8.575, 18.192], [3.716, 2.62, 20.472], [2.275, 6.161, 17.264], [1.265, 6.037, 23.119], [4.068, 6.701, 18.037], [7.179, 7.729, 19.479], [6.515, 6.031, 23.124], [7.629, 7.783, 22.837], [5.101, 4.282, 22.642], [10.352, 0.783, 22.639], [9.2, 6.084, 20.419], [10.398, 6.036, 24.592], [2.405, 4.091, 17.242], [5.952, 4.203, 10.905], [6.039, 9.704, 21.015], [2.379, 7.787, 22.831], [2.38, 0.786, 22.834], [0.463, 1.161, 18.971], [6.514, 2.529, 23.125], [5.456, 7.825, 20.498], [1.262, 9.536, 23.12], [4.243, 0.102, 16.658], [9.971, 0.529, 20.575], [10.393, 9.536, 24.594], [1.266, 2.535, 23.122], [2.704, 2.536, 24.651], [0.749, 4.52, 18.518], [8.95, 2.545, 21.048], [1.137, 6.003, 20.983], [3.064, 0.306, 19.894], [5.14, 9.532, 24.592], [9.102, 4.28, 24.222], [5.146, 2.532, 24.599], [5.148, 6.036, 24.598], [7.95, 9.532, 24.658], [2.38, 4.285, 22.835], [8.619, 6.576, 17.697], [10.434, 4.401, 20.387], [10.352, 4.281, 22.637], [6.234, 0.647, 16.87], [2.248, 1.749, 19.634], [7.075, 10.18, 14.796], [9.134, 9.275, 20.035], [3.896, 9.73, 13.945], [8.77, 3.936, 19.084], [0.918, 9.558, 21.026], [9.151, 4.828, 16.122], [9.918, 9.691, 14.451], [0.16, 7.701, 18.488], [9.508, 1.286, 17.438], [5.522, 1.713, 15.107], [8.243, 7.921, 15.63], [7.198, 5.984, 15.977], [4.031, 6.284, 20.141], [0.054, 1.964, 12.111], [6.383, 2.326, 21.033], [6.123, 0.755, 13.12], [8.29, 9.046, 14.43], [5.981, 6.112, 17.697], [7.751, 2.632, 19.813], [5.848, 6.843, 14.626], [5.049, 3.31, 14.666], [8.095, 8.301, 12.873], [3.484, 9.482, 15.71], [3.925, 4.534, 18.445], [1.034, 4.519, 15.698]]}, "structure_after_r2SCAN": {"cell_angstrom": [10.5, 10.5, 30.0], "elements": "Si Si O O O O Si Si O Si Si Si O O Si O O O O O Si Si Si O Si Si O O Si Si O Si O O O O O Si Si O O O O O O O O O O O Si O Si O O O Si O O O Si O O O O O O O O Si Si O O O O O Hf Hf Hf O O O Hf O O O O O Hf O Hf O Hf O O O O Hf O O Hf O Hf Hf Hf O O Hf Hf O Hf O O O O O Hf O O O O O Hf Hf Hf O Hf O Hf O O O O O O Hf O O O O O Hf O Hf V O O O O O O O O V O O Lu O O O Lu V O V O V O V O O", "tags": "11101110100010000010101010011111000100001110011001001010010111100110010111211111121212222121212112221222111211222212111221212112221111222222112111111111111111111111111111", "positions_angstrom": [[4.704, 3.988, 11.869], [8.124, 1.072, 9.298], [1.845, 5.661, 9.674], [2.651, 1.291, 7.338], [4.881, 2.664, 12.8], [6.136, 9.69, 11.885], [0.724, 8.961, 14.742], [8.625, 1.405, 6.229], [5.96, 7.004, 11.96], [2.862, 2.906, 7.269], [1.826, 6.92, 8.622], [10.411, 3.842, 6.179], [1.714, 9.865, 15.696], [6.499, 3.457, 7.502], [7.624, 4.631, 7.546], [4.256, 3.054, 6.348], [7.015, 5.874, 6.722], [8.949, 10.359, 5.806], [3.736, 3.839, 15.612], [7.37, 8.236, 5.681], [0.432, 1.569, 10.593], [3.783, 0.12, 7.376], [2.232, 4.098, 9.933], [3.461, 9.398, 6.345], [6.9, 8.309, 11.75], [7.291, 8.768, 8.887], [8.755, 1.414, 7.872], [3.866, 8.159, 16.207], [9.155, 2.742, 12.609], [7.472, 3.895, 10.352], [7.926, 1.762, 12.855], [3.063, 8.833, 12.87], [2.096, 7.242, 5.476], [6.136, 8.044, 7.997], [7.091, 1.838, 5.743], [1.507, 8.803, 13.322], [9.135, 4.276, 7.092], [0.604, 6.722, 5.963], [6.324, 7.329, 6.533], [3.176, 3.6, 8.727], [10.404, 2.524, 16.357], [2.537, 2.418, 18.05], [7.309, 2.339, 9.875], [7.843, 4.937, 9.11], [9.776, 2.42, 5.597], [7.58, 8.069, 10.296], [1.661, 8.365, 9.392], [1.421, 3.504, 6.762], [3.222, 7.095, 7.798], [8.635, 3.883, 11.498], [3.409, 7.758, 6.32], [8.639, 8.682, 7.928], [5.085, 6.651, 13.277], [4.869, 7.239, 5.812], [3.22, 9.292, 11.34], [10.0, 7.893, 5.698], [8.78, 8.806, 6.279], [1.58, 0.454, 10.25], [7.026, 10.352, 9.135], [4.747, 5.025, 13.154], [10.135, 3.887, 15.43], [3.639, 7.352, 13.1], [0.997, 3.022, 10.008], [5.224, 0.85, 7.152], [3.758, 9.966, 8.837], [9.664, 3.518, 13.947], [3.237, 4.041, 11.215], [0.204, 5.249, 5.342], [0.657, 6.54, 7.58], [2.534, 9.658, 9.92], [5.748, 2.313, 6.63], [9.522, 0.888, 10.109], [4.384, 8.631, 18.919], [5.734, 1.538, 18.711], [7.866, 2.773, 24.64], [9.601, 10.366, 17.123], [7.507, 5.935, 19.269], [4.724, 4.613, 20.337], [0.046, 7.966, 20.45], [0.367, 7.591, 15.473], [6.378, 4.272, 15.163], [2.616, 6.278, 24.634], [0.162, 6.362, 17.023], [10.307, 2.776, 24.583], [8.402, 1.414, 19.086], [7.868, 6.272, 24.635], [2.609, 9.777, 24.638], [10.261, 8.029, 22.626], [9.012, 8.025, 24.213], [7.949, 1.885, 16.708], [6.425, 9.773, 23.113], [1.009, 2.795, 20.895], [9.013, 1.022, 24.215], [6.407, 4.178, 19.264], [7.538, 4.52, 22.823], [6.924, 9.722, 17.422], [6.283, 6.123, 20.983], [3.759, 1.024, 24.213], [5.011, 1.023, 22.628], [7.541, 1.021, 22.827], [4.908, 1.09, 20.446], [5.012, 8.022, 22.626], [3.759, 8.026, 24.21], [3.762, 4.525, 24.215], [8.456, 8.751, 18.128], [3.609, 2.856, 20.459], [2.259, 6.339, 17.227], [1.176, 6.278, 23.107], [4.047, 6.893, 18.014], [7.132, 7.949, 19.44], [6.426, 6.272, 23.112], [7.54, 8.024, 22.825], [5.011, 4.524, 22.63], [10.263, 1.024, 22.627], [9.163, 6.33, 20.429], [10.308, 6.277, 24.58], [2.403, 4.275, 17.212], [5.963, 4.246, 10.901], [5.947, 9.939, 20.997], [2.289, 8.029, 22.819], [2.291, 1.028, 22.822], [0.408, 1.372, 18.954], [6.425, 2.77, 23.113], [5.408, 8.057, 20.467], [1.173, 9.778, 23.108], [4.174, 0.278, 16.653], [9.906, 0.758, 20.556], [10.304, 9.778, 24.582], [1.176, 2.777, 23.11], [2.614, 2.777, 24.639], [0.727, 4.73, 18.502], [8.811, 2.723, 21.112], [1.098, 6.251, 20.961], [2.985, 0.526, 19.892], [5.05, 9.773, 24.58], [9.013, 4.522, 24.21], [5.056, 2.773, 24.587], [5.058, 6.277, 24.586], [7.861, 9.774, 24.646], [2.29, 4.526, 22.823], [8.606, 6.712, 17.713], [10.426, 4.658, 20.379], [10.262, 4.523, 22.625], [6.146, 0.87, 16.919], [2.163, 1.96, 19.607], [7.039, 10.237, 14.743], [9.095, 9.507, 19.945], [3.875, 9.857, 13.907], [8.757, 4.149, 19.142], [0.838, 9.805, 21.017], [9.148, 5.002, 16.062], [9.869, 9.82, 14.4], [0.132, 7.88, 18.46], [9.445, 1.474, 17.411], [5.511, 1.844, 15.097], [8.236, 8.1, 15.731], [7.201, 6.123, 15.978], [4.0, 6.482, 20.112], [0.036, 1.979, 12.114], [6.254, 2.601, 21.022], [6.101, 0.85, 13.123], [8.258, 9.126, 14.427], [5.958, 6.308, 17.678], [7.695, 2.86, 19.838], [5.869, 6.967, 14.599], [5.054, 3.453, 14.65], [8.079, 8.259, 12.92], [3.452, 9.655, 15.68], [3.906, 4.717, 18.421], [1.035, 4.683, 15.672]]}, "run_times": ["melt and quench of 2 cells with the learned potential PET-MAD, 64 runs (170 atoms): 2,165 to 5,495 s each on 4 vCPUs (AMD EPYC, Intel Xeon).", "r²SCAN relaxation, 128 runs (170 atoms): 115 to 897 s each on 16 vCPUs (AMD EPYC, Intel Xeon).", "HSE06 single point, 4 runs (170 atoms): 672 to 1,406 s each on 16 vCPUs (AMD EPYC, Intel Xeon)."]}